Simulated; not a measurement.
{"guest": "Cl", "face": "Mo₃Si(110)", "about": "Cl in place of Si, from the face inwards. That bears on whether it gathers at the face of a growing film of Mo3Si, or is buried in it. The face was cut from the crystal with a = 4.89 Å, with Si outermost.", "method": "Plane-wave PAW DFT in VASP 6.6.1, with its usual datasets at 450 eV. rev-vdW-DF2 made the structures, from the proposals of the learned potential PET-MAD. RPBE, BEEF-vdW and r²SCAN+rVV10 are single points on those, with all lengths scaled to each one's own lattice. The face is an ideal one, in a small cell with no other defect, and energies are electronic unless they say otherwise. The slab is Mo36Si16, 10.1 Å thick with its lowest 16 atoms held, in a cell of 0.68 nm² by 23.9 Å. Its k-mesh is 3×3 for structures and 4×4 shifted for energies, which are extrapolated from a Gaussian smearing of 0.2 eV, and have a dipole correction. The slab's runs have no spin, and each state was tested for a magnet from one start in rev-vdW-DF2. Against rev-vdW-DF2's, lengths are +0.8% in RPBE, +0.4% in BEEF-vdW, -0.2% in r²SCAN+rVV10. The guest is counted from HCl less ½ H2, in the gas, and the atom that it replaces from solid Si, which needn't be in equilibrium with this compound.", "search": "One Si atom was replaced in each of 2 of its planes. At each site, PET-MAD relaxed 32 starts up to 1.5 Å off the site, and DFT the lowest one or two that stayed within 2.4 Å of it and left the other atoms on theirs. Any structure in which whole planes of the film had slid was set aside, even if lower, since these values are for the unfaulted film. The guest may be lower between the atoms, on top of the face, or where a neighbour has filled the site, none of which is sought here, and nor is any barrier.", "known_errors": ["Our check against measurements, mostly quoted ones, had only lone atoms in pure metals, with no halogen and only two on a lattice site. It added the interstitials' zero-point energies. For the deepest H's energy against the enthalpy of solution in the bulk, in 14 cases (H), rev-vdW-DF2 was off by a mean 0.11 eV (24% of their mean size), and by 21% in the changes between them, which met our mark. The first figure is 42% in RPBE, 52% in BEEF-vdW and 23% in r²SCAN+rVV10. For the face's state against the deepest, beside the enthalpy of segregation, in 15 cases (C, S, Si and H), rev-vdW-DF2 was off by a mean 0.29 eV (23% of their mean size), and by 56% in the changes between them, which missed our mark. The first figure is 25% in RPBE, 25% in BEEF-vdW and 30% in r²SCAN+rVV10. Those on a lattice site were off by 0.70 eV (50%) and 0.75 eV (79%), against measurements that we had marked beforehand as weak.", "In random samples, the differences between a case's states and tops moved by a mean 0.01 eV (1% of their mean size) and at most 0.10 eV, in 174 cases, with two more k-points each way in rev-vdW-DF2. Lone atoms' formation energies then moved by a mean 0.01 eV (1% of their mean size) and at most 0.14 eV, in 171 cases. The Bader charges' grid wasn't tested.", "Our DFT code, a second code with its own datasets, differed on the energies between states and tops by a mean 0.02 eV (1% of their mean size) and at most 0.14 eV, in 122 cases, and in r²SCAN+rVV10 by a mean 0.02 eV (1% of their mean size) and at most 0.15 eV, in 122 cases. It didn't repeat the formation energies.", "On lattice sites, a larger slab moved those differences in rev-vdW-DF2 by a mean 0.11 eV (13% of their mean size) and at most 0.53 eV, in 18 cases, and the formation energies by a mean 0.09 eV (5% of their mean size) and at most 0.59 eV, in 20 cases.", "Between the atoms, a larger slab moved those differences in rev-vdW-DF2 by a mean 0.08 eV (4% of their mean size) and at most 0.37 eV, in 9 cases, and the formation energies by a mean 0.05 eV (4% of their mean size) and at most 0.20 eV, in 9 cases.", "With three times the starts, on the same potential, 1 of 119 states and 1 of 15 tops were new or over 0.05 eV lower."], "sites": [{"site_under_the_outermost_atoms_Å": 0.0, "the_guest_lies": "beside or over the vacancy, rather than in it", "formation_energy_eV": {"rev-vdW-DF2": 0.49, "RPBE": 0.9, "BEEF-vdW": 0.6, "r²SCAN+rVV10": 0.59, "range": "0.41 eV, 64% of their mean size", "signs": "agree"}, "energy_over_that_at_3.2_Å_eV": {"rev-vdW-DF2": -4.51, "RPBE": -4.85, "BEEF-vdW": -4.87, "r²SCAN+rVV10": -4.94, "range": "0.43 eV, 9% of their mean size", "signs": "agree"}, "in_rev-vdW-DF2": {"move_off_the_site_Å": 1.69, "height_over_the_clean_face's_outermost_atoms_Å": 1.25, "nearest_neighbours_Å": {"Mo": [2.5, 2.52]}, "bader_charge_e": -0.58, "largest_move_of_a_film_atom_Å": 0.15, "it_and_its_neighbours_Å": "Cl 0.00 0.00 1.25; Mo 0.99 -1.42 -0.56; Mo 0.83 1.55 -0.56"}}, {"site_under_the_outermost_atoms_Å": 3.2, "the_guest_lies": "in the site", "formation_energy_eV": {"rev-vdW-DF2": 5.0, "RPBE": 5.74, "BEEF-vdW": 5.47, "r²SCAN+rVV10": 5.54, "range": "0.74 eV, 14% of their mean size", "signs": "agree"}, "in_rev-vdW-DF2": {"move_off_the_site_Å": 0.63, "height_over_the_clean_face's_outermost_atoms_Å": -2.61, "nearest_neighbours_Å": {"Mo": [2.36, 2.38, 2.58, 2.58, 2.62, 2.63]}, "bader_charge_e": -0.76, "largest_move_of_a_film_atom_Å": 0.22, "it_and_its_neighbours_Å": "Cl 0.00 0.00 -2.61; Mo -0.53 0.38 -0.35; Mo -1.94 1.37 -2.38; Mo 0.88 -2.14 -1.48; Mo 2.31 -0.11 -1.48; Mo -2.10 -1.56 -2.35; Mo 0.77 2.50 -2.35"}}], "run_times": ["rev-vdW-DF2 single points on a crystal at several volumes in VASP, 2 runs (2 to 8 atoms): 395 to 710 s each on 16 vCPUs (AMD EPYC).", "RPBE single points on a crystal at several volumes in VASP, 2 runs (2 to 8 atoms): 23 to 120 s each on 16 vCPUs (AMD EPYC).", "BEEF-vdW single points on a crystal at several volumes in VASP, 2 runs (2 to 8 atoms): 395 to 517 s each on 16 vCPUs (AMD EPYC, Intel Xeon).", "r²SCAN+rVV10 single points on a crystal at several volumes in VASP, 2 runs (2 to 8 atoms): 367 to 455 s each on 16 vCPUs (AMD EPYC).", "a search with the learned potential PET-MAD, 3 runs (52 atoms): 41 to 56 s each on 16 vCPUs (AMD EPYC, Intel Xeon).", "rev-vdW-DF2 relaxation of a slab in VASP, with the learned potential PET-MAD choosing the steps, 5 runs (52 atoms): 652 to 1,673 s each on 16 vCPUs (AMD EPYC).", "rev-vdW-DF2 single point on a slab in VASP, with Bader's charges by critic2, 3 runs (52 atoms): 671 to 709 s each on 16 vCPUs (AMD EPYC, Intel Xeon).", "RPBE, BEEF-vdW and r²SCAN+rVV10 single points on a slab in VASP, 3 runs (52 atoms): 1,885 to 3,478 s each on 16 vCPUs (AMD EPYC, Intel Xeon).", "rev-vdW-DF2 test for spin in VASP, 3 runs (52 atoms): 1,137 to 2,258 s each on 16 vCPUs (AMD EPYC, Intel Xeon).", "rev-vdW-DF2 relaxation of a molecule, and its single points in four functionals, in VASP, 2 runs (2 atoms): 132 to 182 s each on 16 vCPUs (AMD EPYC)."]}